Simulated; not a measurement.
{"material": "amorphous Hf₀.₆La₀.₄O₁.₅₄N₀.₁₇ on GaAs", "family": "amorphous insulators on silicon, germanium and other cubic channels", "design": {"channel": "GaAs", "host": "Hf", "guest": "La", "share": 0.4, "nitrogen": 0.1}, "what": "one periodic stack of amorphous Hf₀.₆La₀.₄O₁.₅₄N₀.₁₇ and GaAs(001), with two interfaces", "formula": "Ga48Hf27La18As40N8O81", "method": "A stack is periodic, with two abrupt interfaces on GaAs(001), and has no native oxide, interlayer, hydrogen or fixed charge. Both of the channel's faces end in Ga. The insulator has just enough extra anions to take the electrons of the faces' cut bonds. The insulator was melted and quenched between the faces by the learned potential PET-MAD, with every mass set to 25 u, under restraints that keep the channel whole, its back bonds free of anions, the anions apart and the film unpolarised. Then r²SCAN relaxed it for up to about eight steps at one k-point, with the channel's inner planes held, and lined up the two sides by the potentials at their atoms. The insulator's edges are medians over 6 cells of the glass alone, which PET-MAD quenched and r²SCAN relaxed. They are from PBE0 with 1/ε∞ of exact exchange, in one snapshot of PET-MAD's zero-point and 300 K vibrations. The channel's edges are HSE06's at r²SCAN's lattice, with the valence edge raised as spin–orbit coupling raises r²SCAN's. The code is our DFT code, but for the channel's lattice and spin–orbit shift and the glass's ε∞, which are VASP's.", "check_against_measurements": {"summary": "This method failed its check, against internal photoemission from one group on 12 channels and photoemission from seven groups on silicon. Between channels, a change in the insulator's conduction edge over the channel's valence edge was 0.68 eV off (root mean square), where 0.5 was allowed and predicting no change gives 0.70. A change of insulator was 0.69 eV off for electrons, against 0.64, and 0.87 for holes, against 0.92. Without silica, both were about twice as far off as predicting no change. Against internal photoemission, the conduction edges of insulators other than silica lay 0.5 eV too low on silicon, on average, and 0.5 eV too high on germanium. Barriers for holes were 0.7 eV too high on average, and Al₂O₃'s and HfO₂'s on silicon 0.9 to 2.3 eV too high. Nine of the alloy channels weren't compared, SiGe among them. The channel's gap, which the barrier for electrons subtracts, is unchecked, as are the density, the permittivity and the bonds.", "properties": {}}, "caveats": ["The potential feels no long-range field, and it sets where the ions near the interface end up, and so the interface's dipole. Melting eight pairs again in r²SCAN moved their mean barriers by up to 0.7 eV, and the standard errors leave that out.", "A stack has a gap if r²SCAN gives it over 0.3 eV at its one k-point. The others are averaged in, and the mean is unsound if they are the majority.", "By our own rule, a cell is partly crystallised if its cations' strongest Bragg peak is over half a perfect crystal's. Glassy ones have 0.15 to 0.4 of it, and some lie between.", "The hybrid's gaps of these glasses can miss those of real films by about 2 eV either way. Silica's is 9.9 eV against a measured 8.9 (Afanas'ev and Stesmans, 2000)."], "this_stack": {"electron_barrier_ev": 1.976, "hole_barrier_ev": 1.636, "r2scan_gap_at_one_k_point_ev": 1.716}, "mean_of_all_stacks": {"electron_barrier_ev": 1.958, "hole_barrier_ev": 1.652, "percent_with_a_gap": 90.0}, "partly_crystallised": false, "strongest_bragg_peak_of_the_cations": 0.176, "mean_atom_of_the_channel_faces": {"bonds_to_insulator_anions": 1.938, "bonds_to_insulator_cations": 0.0, "bonds_along_the_face": 0.0, "share_with_under_four_bonds": 0.062}, "largest_force_left_ev_angstrom": 0.094, "quench_ps": 13.8, "structure_from_learned_potential": {"lattice_angstrom": [[11.336, 0.0, 0.0], [0.0, 11.336, 0.0], [0.0, 0.0, 31.124]], "sites_fractional": [["Ga", 0.0171, 0.9892, 0.4572], ["Ga", 0.2882, 0.28, 0.4592], ["Ga", 0.9609, 0.4841, 0.4662], ["Ga", 0.2762, 0.7764, 0.4406], ["Ga", 0.5667, 0.0277, 0.4636], ["Ga", 0.7642, 0.2537, 0.454], ["Ga", 0.5033, 0.491, 0.4534], ["Ga", 0.7934, 0.7701, 0.4589], ["As", 0.1233, 0.3786, 0.4191], ["As", 0.3927, 0.1243, 0.4174], ["As", 0.1255, 0.8769, 0.4042], ["As", 0.3864, 0.624, 0.4073], ["As", 0.6316, 0.3726, 0.4093], ["As", 0.8897, 0.1219, 0.4119], ["As", 0.6434, 0.8774, 0.4142], ["As", 0.8792, 0.6212, 0.4116], ["Ga", 0.0067, 0.2536, 0.3669], ["Ga", 0.2594, 0.0086, 0.3648], ["Ga", 0.999, 0.7455, 0.3628], ["Ga", 0.2456, 0.4992, 0.3664], ["Ga", 0.5019, 0.2495, 0.3651], ["Ga", 0.7578, 0.0049, 0.3652], ["Ga", 0.5087, 0.7566, 0.3643], ["Ga", 0.7511, 0.5018, 0.3642], ["As", 0.125, 0.125, 0.3187], ["As", 0.375, 0.375, 0.3187], ["As", 0.125, 0.625, 0.3187], ["As", 0.375, 0.875, 0.3187], ["As", 0.625, 0.125, 0.3187], ["As", 0.875, 0.375, 0.3187], ["As", 0.625, 0.625, 0.3187], ["As", 0.875, 0.875, 0.3187], ["Ga", 0.0, 0.0, 0.2732], ["Ga", 0.25, 0.25, 0.2732], ["Ga", 0.0, 0.5, 0.2732], ["Ga", 0.25, 0.75, 0.2732], ["Ga", 0.5, 0.0, 0.2732], ["Ga", 0.75, 0.25, 0.2732], ["Ga", 0.5, 0.5, 0.2732], ["Ga", 0.75, 0.75, 0.2732], ["As", 0.125, 0.375, 0.2276], ["As", 0.375, 0.125, 0.2276], ["As", 0.125, 0.875, 0.2276], ["As", 0.375, 0.625, 0.2276], ["As", 0.625, 0.375, 0.2276], ["As", 0.875, 0.125, 0.2276], ["As", 0.625, 0.875, 0.2276], ["As", 0.875, 0.625, 0.2276], ["Ga", 0.0, 0.25, 0.1821], ["Ga", 0.25, 0.0, 0.1821], ["Ga", 0.0, 0.75, 0.1821], ["Ga", 0.25, 0.5, 0.1821], ["Ga", 0.5, 0.25, 0.1821], ["Ga", 0.75, 0.0, 0.1821], ["Ga", 0.5, 0.75, 0.1821], ["Ga", 0.75, 0.5, 0.1821], ["As", 0.125, 0.125, 0.1366], ["As", 0.375, 0.375, 0.1366], ["As", 0.125, 0.625, 0.1366], ["As", 0.375, 0.875, 0.1366], ["As", 0.625, 0.125, 0.1366], ["As", 0.875, 0.375, 0.1366], ["As", 0.625, 0.625, 0.1366], ["As", 0.875, 0.875, 0.1366], ["Ga", 0.9991, 0.0008, 0.0917], ["Ga", 0.2528, 0.2515, 0.0884], ["Ga", 0.0027, 0.4984, 0.0919], ["Ga", 0.2455, 0.755, 0.0898], ["Ga", 0.4931, 0.0049, 0.0891], ["Ga", 0.7453, 0.2554, 0.0921], ["Ga", 0.4974, 0.5013, 0.0893], ["Ga", 0.7465, 0.7523, 0.0913], ["As", 0.1333, 0.3858, 0.0435], ["As", 0.3752, 0.1311, 0.038], ["As", 0.1153, 0.8812, 0.0431], ["As", 0.3683, 0.627, 0.0441], ["As", 0.6244, 0.3738, 0.0426], ["As", 0.8736, 0.1316, 0.0484], ["As", 0.6203, 0.8775, 0.0441], ["As", 0.873, 0.6229, 0.0493], ["Ga", 0.988, 0.2705, 0.0061], ["Ga", 0.2455, 0.994, 0.9952], ["Ga", 0.0075, 0.7276, 0.0026], ["Ga", 0.225, 0.537, 0.993], ["Ga", 0.531, 0.2336, 0.9914], ["Ga", 0.734, 0.0248, 0.0048], ["Ga", 0.4676, 0.7752, 0.0009], ["Ga", 0.7669, 0.4917, 0.0014], ["O", 0.3578, 0.8833, 0.9805], ["O", 0.383, 0.2274, 0.7335], ["O", 0.7264, 0.7512, 0.6669], ["O", 0.4734, 0.7998, 0.6959], ["O", 0.7294, 0.6623, 0.783], ["O", 0.693, 0.97, 0.619], ["La", 0.7412, 0.0225, 0.5488], ["N", 0.8719, 0.1775, 0.8918], ["N", 0.4728, 0.6193, 0.7689], ["O", 0.3082, 0.4974, 0.9437], ["Hf", 0.4939, 0.7026, 0.8272], ["O", 0.9343, 0.0715, 0.5548], ["O", 0.0339, 0.2211, 0.9516], ["O", 0.5929, 0.6547, 0.5968], ["Hf", 0.7624, 0.5598, 0.8392], ["La", 0.3546, 0.427, 0.5519], ["Hf", 0.623, 0.5105, 0.7505], ["O", 0.1201, 0.0709, 0.4894], ["Hf", 0.5546, 0.1697, 0.7282], ["O", 0.9282, 0.864, 0.482], ["O", 0.2194, 0.6993, 0.7317], ["O", 0.627, 0.6487, 0.8692], ["Hf", 0.5715, 0.2601, 0.6015], ["O", 0.0426, 0.4929, 0.7406], ["N", 0.6509, 0.4296, 0.8103], ["Hf", 0.8614, 0.3256, 0.6389], ["O", 0.7005, 0.5629, 0.9551], ["Hf", 0.2423, 0.5092, 0.8818], ["O", 0.2569, 0.6496, 0.65], ["O", 0.9005, 0.37, 0.5761], ["O", 0.9165, 0.7464, 0.9524], ["O", 0.747, 0.9284, 0.873], ["Hf", 0.7284, 0.2802, 0.8334], ["O", 0.0509, 0.6762, 0.5946], ["O", 0.4491, 0.3864, 0.6192], ["O", 0.3859, 0.1517, 0.8205], ["O", 0.1108, 0.8583, 0.5521], ["O", 0.8112, 0.9599, 0.7844], ["O", 0.4734, 0.0274, 0.7579], ["O", 0.5159, 0.1945, 0.6651], ["O", 0.8713, 0.2477, 0.7964], ["Hf", 0.7364, 0.0755, 0.9095], ["La", 0.0984, 0.2462, 0.6971], ["O", 0.6539, 0.167, 0.7844], ["O", 0.6223, 0.1578, 0.8658], ["La", 0.3428, 0.1835, 0.8977], ["O", 0.9789, 0.5706, 0.5187], ["O", 0.1501, 0.4107, 0.563], ["Hf", 0.3826, 0.6506, 0.7106], ["O", 0.5608, 0.5716, 0.4996], ["Hf", 0.2837, 0.0913, 0.7659], ["O", 0.1644, 0.6909, 0.8812], ["O", 0.2692, 0.2368, 0.5161], ["O", 0.3533, 0.8054, 0.8335], ["O", 0.5204, 0.5476, 0.6841], ["La", 0.5532, 0.8317, 0.6289], ["La", 0.0478, 0.3731, 0.8108], ["O", 0.1945, 0.9433, 0.7776], ["O", 0.0073, 0.9431, 0.8643], ["O", 0.2187, 0.0661, 0.7043], ["O", 0.9071, 0.5198, 0.8049], ["La", 0.1788, 0.7404, 0.8037], ["Hf", 0.8995, 0.6102, 0.7475], ["Hf", 0.0356, 0.9744, 0.5964], ["Hf", 0.046, 0.0875, 0.9026], ["Hf", 0.02, 0.4973, 0.5889], ["Hf", 0.1193, 0.5677, 0.6889], ["O", 0.9758, 0.0795, 0.7262], ["O", 0.3137, 0.6426, 0.5559], ["Hf", 0.228, 0.7525, 0.5978], ["O", 0.7819, 0.7162, 0.5147], ["O", 0.4564, 0.1364, 0.5816], ["O", 0.5844, 0.3541, 0.5482], ["O", 0.8339, 0.5971, 0.6095], ["O", 0.5049, 0.7278, 0.9454], ["Hf", 0.8278, 0.1181, 0.7544], ["O", 0.5481, 0.95, 0.5158], ["O", 0.1709, 0.0905, 0.5839], ["N", 0.1107, 0.6344, 0.9705], ["N", 0.9874, 0.6931, 0.692], ["O", 0.3959, 0.6074, 0.8721], ["Hf", 0.9294, 0.3444, 0.9173], ["Hf", 0.0208, 0.6428, 0.9132], ["Hf", 0.8034, 0.0708, 0.6562], ["O", 0.139, 0.1887, 0.8687], ["O", 0.9253, 0.9337, 0.6533], ["O", 0.2107, 0.5067, 0.816], ["Hf", 0.9611, 0.7504, 0.5351], ["O", 0.2672, 0.2672, 0.657], ["La", 0.0615, 0.2283, 0.5378], ["O", 0.8706, 0.7004, 0.8693], ["O", 0.7962, 0.4075, 0.8777], ["O", 0.3334, 0.8452, 0.4871], ["O", 0.3694, 0.8669, 0.5882], ["La", 0.0843, 0.8998, 0.713], ["O", 0.6961, 0.0348, 0.7105], ["O", 0.6984, 0.4043, 0.6273], ["O", 0.6464, 0.1301, 0.9689], ["O", 0.379, 0.4089, 0.4754], ["O", 0.9594, 0.1691, 0.6383], ["N", 0.7651, 0.5342, 0.71], ["La", 0.514, 0.5081, 0.9255], ["O", 0.5475, 0.3566, 0.7307], ["La", 0.7228, 0.5007, 0.5447], ["O", 0.3436, 0.3688, 0.866], ["La", 0.4775, 0.7418, 0.5271], ["O", 0.8516, 0.3689, 0.4846], ["Hf", 0.4064, 0.3596, 0.6803], ["O", 0.1938, 0.023, 0.9375], ["N", 0.0513, 0.4654, 0.8941], ["Hf", 0.5248, 0.0365, 0.8276], ["La", 0.3068, 0.0276, 0.5266], ["O", 0.1811, 0.2441, 0.7721], ["O", 0.7936, 0.9605, 0.9553], ["O", 0.4752, 0.2987, 0.9423], ["O", 0.6821, 0.1354, 0.484], ["Hf", 0.8819, 0.8615, 0.8332], ["Hf", 0.6787, 0.5672, 0.6519], ["O", 0.1592, 0.8943, 0.6373], ["La", 0.6414, 0.8473, 0.7435], ["O", 0.8787, 0.3831, 0.9774], ["Hf", 0.8888, 0.7475, 0.6404], ["O", 0.2961, 0.4755, 0.7105], ["O", 0.4453, 0.9959, 0.8827], ["La", 0.7242, 0.7653, 0.9295], ["O", 0.8015, 0.228, 0.696], ["N", 0.0227, 0.4333, 0.6512], ["O", 0.7424, 0.1861, 0.6083], ["O", 0.968, 0.7649, 0.7844], ["La", 0.323, 0.0771, 0.6382], ["O", 0.5726, 0.864, 0.812], ["La", 0.3338, 0.8256, 0.9085], ["La", 0.3661, 0.3784, 0.7914], ["O", 0.8883, 0.8456, 0.5809]]}, "structure_after_r2scan": {"lattice_angstrom": [[11.336, 0.0, 0.0], [0.0, 11.336, 0.0], [0.0, 0.0, 31.124]], "sites_fractional": [["Ga", 0.0123, 0.9849, 0.4568], ["Ga", 0.2818, 0.2752, 0.4582], ["Ga", 0.9571, 0.4787, 0.4653], ["Ga", 0.2722, 0.7733, 0.441], ["Ga", 0.5636, 0.025, 0.4629], ["Ga", 0.761, 0.2502, 0.4532], ["Ga", 0.4968, 0.4877, 0.4531], ["Ga", 0.7874, 0.7663, 0.4574], ["As", 0.1197, 0.3761, 0.4182], ["As", 0.3909, 0.1221, 0.4172], ["As", 0.1233, 0.875, 0.404], ["As", 0.3833, 0.6228, 0.4068], ["As", 0.6293, 0.3717, 0.4092], ["As", 0.8876, 0.1196, 0.4113], ["As", 0.6406, 0.8761, 0.4132], ["As", 0.8775, 0.6188, 0.411], ["Ga", 0.005, 0.2521, 0.3665], ["Ga", 0.259, 0.0072, 0.3652], ["Ga", 0.9974, 0.7434, 0.3628], ["Ga", 0.2433, 0.4971, 0.3663], ["Ga", 0.5003, 0.2481, 0.3652], ["Ga", 0.7564, 0.0034, 0.3648], ["Ga", 0.5072, 0.7557, 0.3643], ["Ga", 0.7495, 0.5002, 0.3641], ["As", 0.125, 0.125, 0.3187], ["As", 0.375, 0.375, 0.3187], ["As", 0.125, 0.625, 0.3187], ["As", 0.375, 0.875, 0.3187], ["As", 0.625, 0.125, 0.3187], ["As", 0.875, 0.375, 0.3187], ["As", 0.625, 0.625, 0.3187], ["As", 0.875, 0.875, 0.3187], ["Ga", 0.0, 0.0, 0.2732], ["Ga", 0.25, 0.25, 0.2732], ["Ga", 0.0, 0.5, 0.2732], ["Ga", 0.25, 0.75, 0.2732], ["Ga", 0.5, 0.0, 0.2732], ["Ga", 0.75, 0.25, 0.2732], ["Ga", 0.5, 0.5, 0.2732], ["Ga", 0.75, 0.75, 0.2732], ["As", 0.125, 0.375, 0.2276], ["As", 0.375, 0.125, 0.2276], ["As", 0.125, 0.875, 0.2276], ["As", 0.375, 0.625, 0.2276], ["As", 0.625, 0.375, 0.2276], ["As", 0.875, 0.125, 0.2276], ["As", 0.625, 0.875, 0.2276], ["As", 0.875, 0.625, 0.2276], ["Ga", 0.0, 0.25, 0.1821], ["Ga", 0.25, 0.0, 0.1821], ["Ga", 0.0, 0.75, 0.1821], ["Ga", 0.25, 0.5, 0.1821], ["Ga", 0.5, 0.25, 0.1821], ["Ga", 0.75, 0.0, 0.1821], ["Ga", 0.5, 0.75, 0.1821], ["Ga", 0.75, 0.5, 0.1821], ["As", 0.125, 0.125, 0.1366], ["As", 0.375, 0.375, 0.1366], ["As", 0.125, 0.625, 0.1366], ["As", 0.375, 0.875, 0.1366], ["As", 0.625, 0.125, 0.1366], ["As", 0.875, 0.375, 0.1366], ["As", 0.625, 0.625, 0.1366], ["As", 0.875, 0.875, 0.1366], ["Ga", 0.9976, 0.0021, 0.0913], ["Ga", 0.2508, 0.2523, 0.088], ["Ga", 0.0015, 0.4986, 0.0916], ["Ga", 0.2443, 0.7553, 0.0893], ["Ga", 0.4913, 0.0049, 0.0891], ["Ga", 0.745, 0.2547, 0.0917], ["Ga", 0.4965, 0.5012, 0.0891], ["Ga", 0.7457, 0.7522, 0.0913], ["As", 0.1297, 0.3851, 0.0427], ["As", 0.3706, 0.1284, 0.0381], ["As", 0.1101, 0.8783, 0.0427], ["As", 0.3658, 0.6255, 0.0437], ["As", 0.6199, 0.3709, 0.0431], ["As", 0.8702, 0.1293, 0.0475], ["As", 0.6163, 0.875, 0.0447], ["As", 0.8686, 0.6204, 0.0493], ["Ga", 0.9824, 0.2701, 0.0055], ["Ga", 0.2404, 0.9909, 0.9946], ["Ga", 0.0006, 0.725, 0.0019], ["Ga", 0.2205, 0.5375, 0.9923], ["Ga", 0.5248, 0.2307, 0.9917], ["Ga", 0.7279, 0.0214, 0.0047], ["Ga", 0.4638, 0.775, 0.0002], ["Ga", 0.76, 0.4893, 0.0013], ["O", 0.353, 0.8815, 0.9803], ["O", 0.3716, 0.222, 0.7318], ["O", 0.7165, 0.7493, 0.6677], ["O", 0.4632, 0.7955, 0.6957], ["O", 0.7197, 0.6534, 0.7795], ["O", 0.6955, 0.9649, 0.618], ["La", 0.7364, 0.0183, 0.5484], ["N", 0.8625, 0.1722, 0.8922], ["N", 0.4603, 0.6119, 0.7684], ["O", 0.3003, 0.493, 0.9433], ["Hf", 0.4821, 0.6976, 0.826], ["O", 0.9265, 0.0686, 0.5589], ["O", 0.0269, 0.2182, 0.9513], ["O", 0.5799, 0.6625, 0.5965], ["Hf", 0.7537, 0.5542, 0.8373], ["La", 0.3449, 0.4233, 0.5504], ["Hf", 0.6136, 0.5054, 0.7485], ["O", 0.1113, 0.0679, 0.4899], ["Hf", 0.5453, 0.1666, 0.7267], ["O", 0.9204, 0.8601, 0.4809], ["O", 0.2089, 0.698, 0.7303], ["O", 0.6181, 0.6435, 0.867], ["Hf", 0.5607, 0.2555, 0.6004], ["O", 0.0349, 0.4917, 0.7396], ["N", 0.6429, 0.4244, 0.8085], ["Hf", 0.8431, 0.3346, 0.6421], ["O", 0.6895, 0.5571, 0.9553], ["Hf", 0.2346, 0.5053, 0.8811], ["O", 0.252, 0.6433, 0.649], ["O", 0.8873, 0.3699, 0.5779], ["O", 0.905, 0.7372, 0.9528], ["O", 0.7372, 0.9243, 0.8723], ["Hf", 0.718, 0.2748, 0.8327], ["O", 0.0442, 0.6708, 0.5947], ["O", 0.4373, 0.3818, 0.6173], ["O", 0.375, 0.1468, 0.8196], ["O", 0.1064, 0.8462, 0.5488], ["O", 0.7982, 0.9564, 0.7841], ["O", 0.463, 0.0233, 0.7566], ["O", 0.5039, 0.192, 0.6638], ["O", 0.8612, 0.2412, 0.7962], ["Hf", 0.7263, 0.0706, 0.9092], ["La", 0.0888, 0.2495, 0.696], ["O", 0.6403, 0.162, 0.7843], ["O", 0.6119, 0.154, 0.866], ["La", 0.337, 0.1801, 0.8967], ["O", 0.9749, 0.563, 0.5178], ["O", 0.1415, 0.4036, 0.5645], ["Hf", 0.372, 0.6464, 0.7098], ["O", 0.5524, 0.5648, 0.5002], ["Hf", 0.2724, 0.0876, 0.7647], ["O", 0.1538, 0.6868, 0.8806], ["O", 0.2625, 0.2333, 0.5151], ["O", 0.3409, 0.7998, 0.8324], ["O", 0.5103, 0.5428, 0.6837], ["La", 0.5438, 0.8387, 0.6293], ["La", 0.0368, 0.3682, 0.8102], ["O", 0.1823, 0.9405, 0.7764], ["O", 0.9979, 0.941, 0.8632], ["O", 0.2057, 0.0636, 0.7036], ["O", 0.899, 0.5176, 0.8033], ["La", 0.1664, 0.7352, 0.8025], ["Hf", 0.8884, 0.6059, 0.7453], ["Hf", 0.0334, 0.9585, 0.5931], ["Hf", 0.0381, 0.0851, 0.9017], ["Hf", 0.0107, 0.4927, 0.5892], ["Hf", 0.1087, 0.5673, 0.6877], ["O", 0.9548, 0.0746, 0.7217], ["O", 0.3073, 0.6356, 0.5541], ["Hf", 0.2229, 0.743, 0.5964], ["O", 0.7756, 0.707, 0.5123], ["O", 0.4471, 0.1281, 0.581], ["O", 0.5758, 0.344, 0.546], ["O", 0.8223, 0.5957, 0.6088], ["O", 0.4992, 0.7267, 0.9448], ["Hf", 0.8136, 0.1144, 0.7537], ["O", 0.5466, 0.9465, 0.5149], ["O", 0.1631, 0.0831, 0.5829], ["N", 0.1058, 0.6346, 0.97], ["N", 0.9753, 0.6915, 0.6908], ["O", 0.3858, 0.6066, 0.8727], ["Hf", 0.9205, 0.3399, 0.917], ["Hf", 0.0111, 0.6377, 0.9125], ["Hf", 0.8009, 0.0723, 0.656], ["O", 0.1288, 0.1888, 0.8682], ["O", 0.9235, 0.932, 0.6498], ["O", 0.2011, 0.5014, 0.8158], ["Hf", 0.9534, 0.7417, 0.5324], ["O", 0.2568, 0.2634, 0.6554], ["La", 0.0539, 0.2237, 0.5388], ["O", 0.8623, 0.6966, 0.8684], ["O", 0.789, 0.4036, 0.8761], ["O", 0.3342, 0.8452, 0.4858], ["O", 0.3629, 0.8605, 0.5868], ["La", 0.0739, 0.8969, 0.7113], ["O", 0.6854, 0.0293, 0.7086], ["O", 0.6802, 0.4071, 0.6238], ["O", 0.6401, 0.1274, 0.9696], ["O", 0.3712, 0.4049, 0.4732], ["O", 0.9448, 0.1852, 0.6422], ["N", 0.7566, 0.5219, 0.7064], ["La", 0.5061, 0.5022, 0.924], ["O", 0.534, 0.352, 0.7306], ["La", 0.7167, 0.4898, 0.5441], ["O", 0.3396, 0.3673, 0.8658], ["La", 0.4759, 0.7369, 0.5274], ["O", 0.8498, 0.3628, 0.484], ["Hf", 0.3957, 0.3551, 0.6789], ["O", 0.1879, 0.0212, 0.9369], ["N", 0.0429, 0.4615, 0.8943], ["Hf", 0.5153, 0.0333, 0.826], ["La", 0.3053, 0.0246, 0.5261], ["O", 0.1696, 0.2397, 0.7715], ["O", 0.7821, 0.954, 0.9551], ["O", 0.468, 0.2953, 0.9427], ["O", 0.6787, 0.1323, 0.4827], ["Hf", 0.8725, 0.8593, 0.8325], ["Hf", 0.6645, 0.5684, 0.6502], ["O", 0.1566, 0.8873, 0.6356], ["La", 0.6299, 0.8452, 0.7426], ["O", 0.8719, 0.381, 0.9774], ["Hf", 0.8761, 0.7462, 0.6391], ["O", 0.2859, 0.4696, 0.71], ["O", 0.4362, 0.9915, 0.8815], ["La", 0.7147, 0.7607, 0.9276], ["O", 0.7778, 0.2281, 0.6977], ["N", 0.0106, 0.435, 0.6518], ["O", 0.7298, 0.1859, 0.6099], ["O", 0.9561, 0.7622, 0.7831], ["La", 0.3108, 0.0725, 0.6379], ["O", 0.5604, 0.8582, 0.8112], ["La", 0.3244, 0.8217, 0.9076], ["La", 0.3555, 0.3749, 0.7895], ["O", 0.8824, 0.8365, 0.5782]]}, "definitions": "The barrier for holes is the channel's valence edge less the insulator's, and that for electrons is the insulator's conduction edge less the channel's. By our own rule, the glass's valence edge passes over one filled level for every 20 anions, which in oxides usually puts it 0.2 to 0.7 eV under the highest, and with nitrogen can put it further. Its conduction edge passes over up to as many empty levels that are spread over fewer than ten atoms.", "run_times": ["r²SCAN and HSE06 on the channel's crystal in our DFT code (8 atoms): 46 s on 16 vCPUs (Intel Xeon).", "melt, quench and vibrations of the glass with PET-MAD, 6 runs (95 atoms): 2,082 to 2,188 s each on 4 vCPUs (AMD EPYC).", "r²SCAN relaxation of the glass in our DFT code, 6 runs (95 atoms): 188 to 1,425 s each on 16 vCPUs (AMD EPYC, Intel Xeon).", "levels of the glass in our DFT code, once with HSE06 and twice with dielectric-dependent PBE0, 6 runs (95 atoms): 432 to 1,003 s each on 16 vCPUs (AMD EPYC, Intel Xeon).", "melt and quench of the insulator on the channel with PET-MAD, 10 runs (222 atoms): 527 to 1,521 s each on 16 vCPUs (AMD EPYC, Intel Xeon).", "r²SCAN relaxation of the stack in our DFT code, 10 runs (222 atoms): 292 to 665 s each on 16 vCPUs (AMD EPYC, Intel Xeon)."]}